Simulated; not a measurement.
{"material": "A free film of polar orthorhombic (Pca2₁) ZrO2 with (011) faces, 8 layers of cations thick, at its crystal's own lattice, with 1 × (NH2⁻ added on the polarisation's positive face and H⁺ added on its negative one) in the cell", "series": ["A free film of polar orthorhombic (Pca2₁) ZrO2 with (011) faces, 8 layers of cations thick, at its crystal's own lattice. What changes is what cancels the polarisation's bound charge.", "A free film of a compound in the phase polar orthorhombic (Pca2₁) with (011) faces, 8 layers of cations thick, at its crystal's own lattice, with 1 × (NH2⁻ added on the polarisation's positive face and H⁺ added on its negative one) in the cell. What changes is the compound."], "method": "Plane-wave PAW DFT in VASP 6.6.1, with static nuclei and a 600 eV cutoff, on a neutral periodic film of Zr16O32H3N with 14 Å of vacuum and a dipole correction. It was cut from the crystal's r²SCAN+rVV10 structure (indexed on a cell of 5.273, 5.062 and 5.085 Å at 90.0°, 90.0° and 90.0°), with a face of 5.273 × 7.175 Å at 90.0°. Energies are on a 2×1 k-mesh that is shifted off Γ. Levels are on a 2×2 one with Γ, which can miss a band's edge, and so are HSE06's energies, as differences from r²SCAN+rVV10's. One-shot HSE06 is HSE06's energy and levels on r²SCAN+rVV10's orbitals, without self-consistency. There is no vibrational energy, substrate or electrode. The learned potential PET-MAD, with an electrostatic term of ours, relaxed 822 arrangements of a face on 1 cut of the crystal, with the inside held, and then 27 whole films. With its steps, r²SCAN+rVV10 relaxed 2 structures, and this is the lowest that keeps the phase. The others ended +0.17 eV from it. No larger cell was searched, and no other phase unless the film fell into it. Every atom was free, with no symmetry. The other functionals' values are single points on that structure and on its crystal's. By our own marks, a film keeps its phase if at most a twentieth of its middle layers' bonds break, as few are new, and as vectors they lie within 0.35 Å of the crystal's on average. A bond that moves by over 1.2 Å counts as broken.", "known_errors": ["We have no measured energy for this sort of ending.", "The crystals' ionisation energies in HSE06, one-shot or self-consistent, against 9 from photoemission on oxides and GaN: 7% off on average (our mark is 10%), and 3 are too large in size; the changes between them are 71% off (mark 50%), and 24 of 27 go the right way. This missed our marks.", "A search with twice the effort, from another seed, found a lower form, by over 0.02 J/m², in 3 of 34 films with an ending or moved ions that keep their phase. The largest gain was 0.09 J/m², or 8% of their mean surface energy.", "The records give the forms so found, but a film with no such start may have missed as much.", "With hydrogen on the faces, the levels depend on which of several nearly tied arrangements is lowest. In 33 of our first 94 watered films with several forms, those within 0.1 eV of each other differed by over 0.5 eV in the vacuum's step, and by up to 1.9 eV, or 30% of an ionisation energy.", "In PBEsol, Quantum ESPRESSO's energies for each area differ from VASP's by 1.1% on average, in 82 of our bare films.", "On average over the 319 of our bare ZrO2 films that had both, one-shot HSE06 differs from self-consistent HSE06 by 0.2% in the energy for each area, +0.05 eV (+0.6%) in the ionisation energy and +0.12 eV (+2.4%) in the gap."], "doubts": ["Some of these results are doubtful; see the notes after them."], "thickness_at_the_crystal's_density_nm": 1.43, "r²SCAN+rVV10_phase": "Of the 81 bonds that its middle has as cut, it has broken 0, and it has made 1 new. As vectors they lie 0.11 Å from the crystal's. The coordination there is 6.7. So it keeps its phase.", "energies": {"about": "The film's energy over that of its crystal and the gases, for the area of its two faces, so it's their mean. The cell takes up 1 NH3, as free molecules at 0 K.", "surface_energy_J_per_m2": {"r²SCAN+rVV10": 1.482, "r²SCAN": 1.275, "PBEsol": 1.19, "LDA": 1.351, "one-shot HSE06": 1.192, "HSE06": 1.19, "spread_as_percent_of_the_main_value": 20}, "the_compound's_usual_phase": "monoclinic (P2₁/c)", "the_film's_energy_over_that_phase's_crystal_and_the_gases_meV_per_cation": {"r²SCAN+rVV10": 472.1, "r²SCAN": 426.3, "PBEsol": 403.7, "LDA": 438.8, "one-shot HSE06": 414.2, "HSE06": 413.9}, "its_own_crystal's_part_of_that_meV_per_cation": {"r²SCAN+rVV10": 34.8, "r²SCAN": 50.0, "PBEsol": 52.3, "LDA": 40.1, "one-shot HSE06": 62.4, "HSE06": 62.7}, "energy_of_the_change_from_the_bare_film_eV": {"for": "each pair of charges", "r²SCAN+rVV10": -2.152, "r²SCAN": -1.961, "PBEsol": -1.808, "LDA": -2.131, "one-shot HSE06": -1.773, "HSE06": -1.773, "methods_agree_on_the_sign": "yes"}}, "r²SCAN+rVV10_stress": {"about": "The film's stress beyond its crystal's, as the mean of its two faces. It's positive where a face would shrink, and x is along the cell's first axis.", "surface_stress_N_per_m": {"xx": -0.17, "yy": 3.78, "xy": 0.07}}, "r²SCAN+rVV10_polarisation": {"the_crystal's_bound_charge_by_formal_charges": "0.91 e on each face of the cell (39 μC/cm²), positive on the bottom", "opposite_charge_of_the_moved_ions_e": 1, "cations'_mean_shift_against_the_anions_along_x_y_and_the_normal_A": {"in_the_crystal": [0.0, 0.205, -0.204], "in_the_film's_middle": [0.005, 0.221, -0.214]}, "about_that_shift": "The film's is the crystal's, plus the mean change in each middle cation's offset from the centre of the 8 anions that are its nearest in the unstrained crystal.", "that_shift_in_the_middle_along_the_crystal's_as_percent_of_it": 106}, "levels_eV": {"the_top's_vacuum_over_the_bottom's": {"r²SCAN+rVV10": -0.84, "r²SCAN": -0.85, "PBEsol": -0.71, "LDA": -0.65, "HSE06": -1.01}, "about_the_edges": "Against the vacuum beside each face. The film's own edges are its last filled and first empty levels, wherever in the film they lie. The crystal's edges are those of the bulk, placed by the mean potential at the middle layers' cations, so they leave out surface states and confinement.", "the_film's_own_edges": {"r²SCAN+rVV10": {"top": {"ionisation_energy": 4.98, "electron_affinity": 1.96}, "bottom": {"ionisation_energy": 5.83, "electron_affinity": 2.81}, "gap": 3.02}, "one-shot HSE06": {"top": {"ionisation_energy": 5.65, "electron_affinity": 1.52}, "bottom": {"ionisation_energy": 6.49, "electron_affinity": 2.37}, "gap": 4.12}, "HSE06": {"top": {"ionisation_energy": 5.48, "electron_affinity": 1.57}, "bottom": {"ionisation_energy": 6.49, "electron_affinity": 2.58}, "gap": 3.91}}, "the_crystal's_edges": {"r²SCAN+rVV10": {"top": {"ionisation_energy": 6.12, "electron_affinity": 1.74}, "bottom": {"ionisation_energy": 6.97, "electron_affinity": 2.58}, "gap": 4.38}, "one-shot HSE06": {"top": {"ionisation_energy": 6.87, "electron_affinity": 1.26}, "bottom": {"ionisation_energy": 7.71, "electron_affinity": 2.11}, "gap": 5.61}, "HSE06": {"top": {"ionisation_energy": 6.78, "electron_affinity": 1.27}, "bottom": {"ionisation_energy": 7.78, "electron_affinity": 2.28}, "gap": 5.5}}, "change_in_the_crystal's_ionisation_energy_from_the_bare_film_as_the_faces'_mean": {"r²SCAN+rVV10": 0.35, "one-shot HSE06": 0.35, "HSE06": 0.39, "methods_agree_on_the_sign": "yes"}}, "r²SCAN+rVV10_structure": {"about": "Coordinations are Hoppe's effective ones, with their weighted bond lengths. An anion's charge is Bader's, with its hydrogens'. A face's anions are those down to 1.2 Å under its outer layer of cations.", "space_group_within_0.05_A": "P1", "its_cut_leaves_two_like_faces": false, "the_crystal": {"coordination": 6.8, "bond_A": 2.148, "bader_charge_e": 2.68, "anions": ["4 O on 3 cations at 2.12 Å, -1.33 e", "4 O on 4 cations at 2.19 Å, -1.35 e"]}, "layers_of_cations_from_the_top": {"coordination": [5.3, 6.8, 6.7, 6.7, 6.7, 6.8, 6.5, 5.6], "bond_A": [2.095, 2.154, 2.145, 2.147, 2.148, 2.152, 2.144, 2.107], "bader_charge_e": [2.62, 2.69, 2.68, 2.68, 2.67, 2.68, 2.66, 2.61]}, "spacings_between_them_A": [1.618, 1.882, 1.749, 1.842, 1.733, 1.997, 1.383], "their_changes_from_the_crystal's_percent": [-9.8, 4.9, -2.5, 2.7, -3.4, 11.4, -22.9], "each_face's_anions_and_any_foreign_ones_inside": {"top": ["1 O on 2 cations at 2.07 Å, -1.31 e", "3 O on 3 cations at 2.13 Å, -1.32 e", "1 OH on 2 cations at 2.22 Å, -0.72 e"], "bottom": ["1 NH2 on 1 cation at 2.05 Å, -0.59 e", "1 O on 2 cations at 1.99 Å, -1.26 e", "3 O on 3 cations at 2.11 Å, -1.30 e"]}, "cell_A": [[5.273, 0.0, 0.0], [0.0, 7.175, 0.0], [0.0, 0.0, 29.9]], "fractional_positions": {"H": "0.0122 0.9079 0.7663; 0.0386 0.8226 0.2415; 0.8780 0.0166 0.2337", "O": "0.3951 0.9739 0.7643; 0.2713 0.4999 0.7483; 0.8742 0.8843 0.7456; 0.7373 0.4577 0.7392; 0.1294 0.2127 0.7028; 0.2272 0.7524 0.6873; 0.6329 0.1441 0.6855; 0.7240 0.7199 0.6778; 0.3593 0.4655 0.6445; 0.8610 0.4000 0.6288; 0.2637 0.0047 0.6271; 0.7629 0.9653 0.6167; 0.1258 0.7176 0.5842; 0.2288 0.2569 0.5669; 0.6276 0.6457 0.5668; 0.7308 0.2196 0.5579; 0.3710 0.9652 0.5260; 0.2683 0.5109 0.5067; 0.8711 0.8954 0.5061; 0.7617 0.4706 0.4984; 0.1269 0.2179 0.4666; 0.6170 0.1337 0.4476; 0.2381 0.7640 0.4453; 0.7370 0.7190 0.4359; 0.8510 0.3748 0.3967; 0.3102 0.4746 0.3940; 0.2527 0.0218 0.3844; 0.7518 0.9744 0.3736; 0.6765 0.6162 0.3366; 0.1704 0.7393 0.3332; 0.2562 0.2592 0.3206; 0.7710 0.2447 0.3178", "Zr": "0.4546 0.2351 0.7391; 0.5131 0.7207 0.7369; 0.0125 0.4931 0.6902; 0.9659 0.9738 0.6775; 0.4618 0.7403 0.6227; 0.5253 0.2328 0.6191; 0.0275 0.9966 0.5632; 0.9646 0.4788 0.5618; 0.4682 0.2422 0.5035; 0.5321 0.7354 0.4982; 0.0309 0.5065 0.4484; 0.9616 0.9904 0.4374; 0.4680 0.7532 0.3799; 0.5267 0.2355 0.3722; 0.0063 0.4768 0.3382; 0.0231 0.0237 0.3214", "N": "0.9711 0.9384 0.2567"}}, "notes_on_the_results": {"doubts": ["The bare film that its change counts from is only metastable, 0.37 J/m² over one that has left the phase, in r²SCAN+rVV10."]}, "run_times": ["a crystal's r²SCAN+rVV10 relaxation in VASP, with steps from PET-MAD, 2 runs (12 atoms): 274 to 1,361 s each on 16 vCPUs (AMD EPYC).", "a search of the faces with the learned potential PET-MAD, 5 runs (48 to 52 atoms): 338 to 657 s each on 16 vCPUs (AMD EPYC, Intel Xeon).", "a film's r²SCAN+rVV10 relaxation in VASP, with steps from PET-MAD, 8 runs (48 to 52 atoms): 566 to 2,291 s each on 16 vCPUs (AMD EPYC, Intel Xeon).", "relaxations with the learned potential PET-MAD, 2 runs (48 to 52 atoms): 27 to 53 s each on 8 vCPUs (Intel Xeon).", "a film's single points in VASP, in r²SCAN+rVV10, r²SCAN, PBEsol and the LDA, with Bader's charges by critic2, 2 runs (48 to 52 atoms): 622 to 931 s each on 16 vCPUs (AMD EPYC, Intel Xeon).", "a film's one-shot HSE06 single point in VASP, after one in r²SCAN+rVV10, 2 runs (48 to 52 atoms): 748 to 1,146 s each on 16 vCPUs (AMD EPYC).", "a film's HSE06 single point in VASP, after one in r²SCAN+rVV10, 2 runs (48 to 52 atoms): 6,040 to 6,086 s each on 32 vCPUs (AMD EPYC, Intel Xeon).", "a crystal's single points in VASP, in r²SCAN+rVV10, r²SCAN, PBEsol and the LDA, with Bader's charges by critic2 (12 atoms): 174 s on 8 vCPUs (AMD EPYC).", "a crystal's one-shot HSE06 single point in VASP, after one in r²SCAN+rVV10, 3 runs (12 atoms): 171 to 197 s each on 8 vCPUs (AMD EPYC).", "a crystal's HSE06 single point in VASP, after one in r²SCAN+rVV10, 3 runs (12 atoms): 850 to 1,197 s each on 32 vCPUs (AMD EPYC).", "a crystal's single points in VASP, in r²SCAN+rVV10, r²SCAN, PBEsol and the LDA, with Bader's charges by critic2, 2 runs (12 atoms): 179 to 240 s each on 16 vCPUs (AMD EPYC).", "a molecule's r²SCAN+rVV10 relaxation in VASP, and its single points in the other functionals (4 atoms): 344 s on 16 vCPUs (Intel Xeon)."]}